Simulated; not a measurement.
{"formula": "PdIr2S4", "space_group": "Pnma", "property": "band gap under pressure", "method": {"name": "r²SCAN, from cells of slightly less and more volume with the shape and atoms relaxed, at 0 K", "program": "dft", "known_error": "In our tests of r²SCAN on nine mostly stiff crystals without moments, the gap's dE/d ln V was on average 1.0 eV from the measured one and its dE/dP 7 meV per GPa, though a soft crystal's error per GPa can be many times that."}, "notes": ["The slopes leave out spin–orbit coupling, which can change them."], "caution": "Some of these results are doubtful; see the notes after them.", "values": {"gap_slope_with_pressure_meV_per_GPa": 0.6, "gap_slope_with_log_volume_eV": -0.09, "least_direct_gap_slope_with_log_volume_eV": -0.1, "hydrostatic_bulk_modulus_GPa": 135}, "structure": {"cell": {"a": 11.812, "b": 3.594, "c": 11.411}, "sites": [["Pd", "4c", 0.1221, 0.25, 0.0664], ["Ir", "4c", 0.1049, 0.25, 0.4164], ["Ir", "4c", 0.1576, 0.25, 0.7789], ["S", "4c", 0.0288, 0.25, 0.6112], ["S", "4c", 0.2159, 0.25, 0.2349], ["S", "4c", 0.2747, 0.25, 0.9456], ["S", "4c", 0.4403, 0.25, 0.3678]], "relaxed_in": "r²SCAN", "starting_structure": "a calculated one from the Alexandria database"}, "ground_state": {"method": "r²SCAN", "program": "dft", "energy_above_hull_meV_per_atom": 49, "band_gap_eV": 0.5, "band_gap_with_spin_orbit_eV": 0.47, "magnetic_order": "none"}, "notes_on_the_results": {"notes": ["With 2% less and more volume (steps of 0.02 in ln V), and the shape and atoms relaxed, the pressure changes by +2.86 and −2.56 GPa, which is a bulk modulus of 135 GPa. Each 1% of volume changes a by 0.14%, b by 0.34% and c by 0.52%.", "The r²SCAN gap changes by +1 meV when squeezed and by −2 meV when stretched, so dE/d ln V is −0.09 eV and dE/dP is 0.6 meV per GPa.", "The least direct gap changes by +2 meV when squeezed and by −2 meV when stretched, so its dE/d ln V is −0.10 eV and its dE/dP is 0.8 meV per GPa.", "A small strain leads to a lower energy, so the structure may be unstable, and these results are for it with its symmetry kept.", "A slope of under 1 eV in the volume is within the method's error, so even its sign is unsure.", "The remaining notes are on the crystal's structure and ground state.", "At its size, the gap in r²SCAN is typically 20 to 40% too narrow, by our tests, and can be under half the real one."]}, "run_times": {"this_property": ["r²SCAN relaxation in a fixed cell, 6 runs (28 atoms, 96 k-points): from 28 s (4 steps) to 1.7 min (5 steps) on 16 vCPUs, summing to 6.0 min.", "r²SCAN single point with band energies, 3 runs (28 atoms, 48 k-points, bands at 29 k-points): 14 to 32 s each on 16 vCPUs, summing to 62 s.", "Together these used 1.9 vCPU-hours."]}}